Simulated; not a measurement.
{"formula": "Ba2YMnO6", "space_group": "Fm-3m", "property": "magnetic ordering temperature, exchange couplings and magnons", "method": {"name": "r²SCAN linear response, with a classical Monte Carlo", "program": "The DFT code and UppASD 6.0.2"}, "notes": ["The spins are turned slightly, with all the electrons free to relax, and the energy is mapped on E = −Σ J e·e over pairs of unit vectors, so a positive J favours parallel spins.", "The response leaves out the U with which the crystal was relaxed.", "The Curie–Weiss temperature is much rougher than an ordering temperature, and can have the wrong sign where couplings compete.", "A coupling's neighbours are the number of such pairs that an atom of its first site has, on average.", "The remaining notes are on the crystal's structure and ground state.", "r²SCAN+U can choose the wrong magnetic order, or give one to a crystal that really has none."], "caution": "Some of these results are doubtful; see the notes after them.", "values": {"curie_temperature_K": 56, "mean_field_temperature_K": 61, "curie_weiss_temperature_K": 61, "model_keeps_the_order": true, "magnon_bandwidth_meV": 9.6, "mean_spins_with_what_they_induce_μB": {"Mn": 3.92}, "chief_couplings": [{"pair": "Mn–Mn", "distance_Å": 5.85, "neighbours": 12, "J_meV": 0.61}, {"pair": "Mn–Mn", "distance_Å": 8.27, "neighbours": 6, "J_meV": 0.61}, {"pair": "Mn–Mn", "distance_Å": 10.13, "neighbours": 24, "J_meV": -0.02}, {"pair": "Mn–Mn", "distance_Å": 11.69, "neighbours": 12, "J_meV": 0.24}, {"pair": "Mn–Mn", "distance_Å": 13.07, "neighbours": 24, "J_meV": 0.05}, {"pair": "Mn–Mn", "distance_Å": 14.32, "neighbours": 8, "J_meV": 0.07}]}, "structure": {"cell": {"a": 8.267}, "sites": [["Ba", "8c", 0.25, 0.25, 0.25], ["Y", "4a", 0, 0, 0], ["Mn", "4b", 0.5, 0.5, 0.5], ["O", "24e", 0.2693, 0, 0]], "relaxed_in": "r²SCAN+U (U = 1.7 eV on Mn)", "starting_structure": "a calculated one from the Alexandria database"}, "ground_state": {"method": "r²SCAN+U", "program": "dft", "energy_above_hull_meV_per_atom": 53, "magnetic_order": "ferromagnetic"}, "notes_on_the_results": {"notes": ["An oxide or a halide without a gap is often a false metal, whose couplings can be far from the real crystal's.", "In this calculation it is a metal. The moment on O (0.20 μB) counts as induced, and not as a spin. Induced moments are by Hirshfeld's partitioning.", "All of one atom's couplings add up to: Mn +15.7 meV. The model fades them out between 12 and 24 Å, and each sum is of the faded ones, though the chief couplings are given whole.", "In the model this order is stable against every small turn, so no spiral, canting or other order lies lower.", "The magnons are from linear spin-wave theory without anisotropy, and the stiffness D of ħω = Dq² is 111 meV Å². That is an exchange stiffness A of 1.2 pJ/m. But the long waves depend too much on distant couplings for that to be given as a value. The higher magnons would be broadened by the electrons' spin flips.", "The response is on a k-mesh of 729 points, with a smearing of 0.1 eV.", "A metal's distant couplings converge slowly. In our test on 142 metals of up to 16 atoms, by the force theorem, a k-mesh 1.5 times as fine, with the couplings faded out by 36 Å, changed the mean-field temperature by a median 1%. It changed those stiffnesses and magnon speeds that we would give as values by a median 3%, and one in ten by over 14%, and it reversed the order's stability against small turns in 9 of the metals.", "The remaining notes are on the crystal's structure and ground state.", "The Mn ions lie on a symmetry axis and, by a rough count from the net moment, may have their d level partly filled. Uniform strains that split it led to no clearly lower state, but no run started from a Jahn–Teller distortion that alternates from ion to ion. So r²SCAN+U could have missed a gap that needs such a distortion, or an order of the orbitals or charges.", "The crystal comes out as a metal with its U, which suits insulators: a U favours moments, and an order of charges or orbitals that would open a gap can be missed."]}, "run_times": {"this_property": ["r²SCAN single point (10 atoms, 5×5×5 k-mesh, spin-polarised, light settings): 13 s on 4 vCPUs (Intel Xeon).", "r²SCAN single point with exchange couplings (10 atoms, 9×9×9 k-mesh, spin-polarised): 7.3 min on 4 vCPUs (Intel Xeon).", "UppASD, classical Heisenberg Monte Carlo temperature scan with the model's ground state and spin waves (1 spin and 190 couplings per cell, supercells of some thousands of spins): 4.2 min on 2 vCPUs (AMD EPYC).", "Together these used 38 vCPU-minutes."]}}